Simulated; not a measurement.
{"formula": "TaV2B", "space_group": "Cmcm", "property": "Bader charges", "method": {"name": "r²SCAN, with Bader's analysis of the density", "program": "our DFT code", "known_error": "In our tests on over 100 crystals, our DFT code's and VASP's mean charges of an element differed by 0.01 e in the median, and by about 0.3 e at most, in perchlorates, where our DFT code's match a calculation with all the electrons."}, "notes": ["A Bader charge is not an oxidation state: in a salt it's usually smaller, and in an alloy it also counts how the atoms share the space.", "Our own script averages the atoms' charges, and gives any maximum of the density on a bond between two like atoms of a non-metal or metalloid to those atoms.", "Electrons between the atoms, as in an electride, count as an atom's unless the density has a maximum there.", "The values leave out spin–orbit coupling."], "values": {"mean_charges_e": {"Ta": 0.53, "V": 0.6, "B": -1.74}, "mean_basin_volumes_Å3": {"Ta": 16.1, "V": 10.9, "B": 11.8}}, "structure": {"cell": {"a": 3.174, "b": 8.898, "c": 7.046}, "sites": [["Ta", "4c", 0, 0.0496, 0.25], ["V", "8f", 0, 0.348, 0.0544], ["B", "4c", 0, 0.762, 0.25]], "relaxed_in": "r²SCAN", "starting_structure": "a calculated one from the Alexandria database"}, "ground_state": {"method": "r²SCAN", "program": "our DFT code", "energy_above_hull_meV_per_atom": 72, "magnetic_order": "none"}, "run_times": {"this_property": ["Our DFT code, r²SCAN single point with Bader charges (8 atoms, 864 k-points): 44 s on 4 vCPUs (AMD EPYC)."]}}